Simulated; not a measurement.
{"material": "amorphous Al₈₂Ta₁₈ oxide", "family": "amorphous high-κ oxides", "design": {"base": "Al", "second": "Ta", "second_percent": 18, "third": null, "third_percent": 0, "fourth": null, "fourth_percent": 0, "nitrogen": 0}, "nominal_atomic_percent": {"Al": 30.6, "O": 62.69, "Ta": 6.72}, "method": "One cell of this glass, which learned potentials quenched from the melt and DFT then relaxed. One cell's values scatter about the glass's. Springs kept the hot anions from pairing. So fast a quench leaves more disorder than a real glass has, and the composition may really crystallise or unmix. VASP then calculated the cells in r²SCAN+rVV10 at one k-point, without spin. A cell counts as relaxed if no force is over 0.15 eV/Å. A learned potential proposes how the ions follow a strain or a field, and directions in which it slides are pinned. That can leave one cell's modulus a fifth too high. The moduli are Voigt's averages, an upper bound. Neighbours are counted within 1.32 times the cation's usual distance to its three nearest anions, and their means are over the cations. The mean bond length averages each kind of bond's median. The formation energy is from the elements' crystals and molecules, whose runs had their own cutoff and k-meshes, with no correction. The electrons' responses are plain r²SCAN's. The spectrum is of independent electrons on a finer mesh, with the empty bands raised by HSE06's shift. Tauc's line is fitted where α is 30,000 to 200,000 per cm, and no gap is given where it ends well below the cells' lowest transitions. The index is at 633 nm, from ε∞ in a finite field, with that spectrum's dispersion.", "check_against_measurements": {"summary": "Against measurements on dense films and bulk glasses of oxides and oxynitrides, this method's mean error, and its root-mean-square error in a change, were: density 1% low and 5% (45 cases); Young's modulus 18% low and 21% (29 cases); index 1% high and 3% (34 cases); dielectric constant κ 3% low and 37% (76 cases); Tauc gap 13% low and 23% (31 cases, and 1 with no value). Over amorphous materials of all sorts, they were 1% high and 2% for 50 bond lengths, and 1% high and 13% for 53 coordination numbers. No formation energy or thermal conductivity was compared.", "properties": {"density": {"bar": "met", "least_change_taken_as_resolved": "12%"}, "Young's modulus": {"bar": "missed, with an error in a change of 21% (23% among films), against a bar of 11% and 64% for predicting no change", "least_change_taken_as_resolved": "26%"}, "refractive index": {"bar": "missed, with an error in a change of 4.1% among films, against a bar of 3.5% and 19% for predicting no change", "least_change_taken_as_resolved": "7%"}, "dielectric constant κ": {"bar": "missed, with an error in a change of 37% (45% among films), against a bar of 15% and 90% for predicting no change", "least_change_taken_as_resolved": "57%"}, "Tauc gap": {"bar": "missed, with an error in a change of 23%, against a bar of 9% and 39% for predicting no change", "least_change_taken_as_resolved": "26%"}, "mean bond length": {"bar": "missed, with an error in a change of 2.7% among films, against a bar of 2% and 22% for predicting no change", "least_change_taken_as_resolved": "4%"}, "mean coordination number": {"bar": "missed, with an error in a change of 13% (15% among films), against a bar of 10% and 69% for predicting no change", "least_change_taken_as_resolved": "17%"}}}, "atoms_in_the_cell": {"Al": 31, "O": 64, "Ta": 7}, "density_g_per_cm3": 4.676, "youngs_modulus_gpa": 156.625, "mean_coordination": 4.842, "mean_bond_length_angstrom": 1.839, "formation_energy_ev_per_atom": -3.171, "bulk_modulus_gpa": 125.289, "shear_modulus_gpa": 60.63, "failures": [], "structure_from_the_learned_potential": {"cubic_cell_side_angstrom": 10.365, "positions_angstrom": {"Al": [[1.875, 7.74, 10.068], [4.758, 6.163, 6.332], [0.775, 5.1, 10.276], [8.161, 9.166, 4.543], [1.166, 4.559, 6.114], [0.436, 7.381, 2.286], [4.409, 6.201, 1.063], [5.751, 7.081, 3.804], [7.689, 1.678, 5.929], [4.028, 8.553, 5.222], [7.676, 1.492, 2.724], [9.111, 6.49, 8.913], [0.015, 9.995, 2.953], [6.383, 3.813, 4.14], [6.095, 5.235, 8.607], [7.145, 7.667, 7.117], [8.654, 3.354, 8.748], [1.029, 2.544, 2.157], [7.715, 9.531, 9.173], [5.732, 10.339, 6.452], [1.986, 6.916, 7.444], [4.689, 2.852, 6.558], [8.254, 4.838, 6.279], [2.871, 0.778, 7.364], [0.086, 2.032, 4.86], [9.91, 7.025, 5.242], [4.581, 8.58, 8.487], [0.236, 1.576, 7.36], [9.834, 4.719, 2.824], [3.2, 8.727, 2.26], [0.959, 9.306, 5.649]], "O": [[2.082, 4.76, 4.607], [0.82, 7.683, 6.299], [8.33, 7.687, 5.728], [3.214, 1.724, 5.879], [7.444, 2.387, 4.265], [7.127, 3.876, 9.483], [10.203, 3.137, 3.556], [7.712, 5.809, 7.676], [1.866, 2.039, 0.64], [6.975, 8.906, 0.385], [3.369, 5.191, 2.045], [7.311, 5.055, 4.877], [9.797, 2.012, 8.87], [7.207, 8.116, 3.373], [9.423, 1.191, 6.012], [9.32, 10.054, 9.755], [4.064, 9.818, 7.219], [8.288, 5.318, 2.242], [2.671, 2.57, 3.139], [0.821, 2.857, 6.26], [1.184, 0.095, 6.939], [8.395, 8.049, 8.421], [7.895, 2.811, 1.472], [8.7, 0.19, 3.335], [4.568, 9.697, 9.92], [9.703, 4.73, 9.243], [1.021, 6.589, 0.887], [3.537, 0.089, 2.392], [1.429, 8.779, 2.554], [6.288, 0.656, 2.086], [10.037, 8.891, 4.458], [5.32, 5.246, 10.258], [5.186, 4.555, 7.13], [0.081, 0.955, 1.672], [7.927, 6.319, 0.051], [5.933, 6.565, 1.986], [8.235, 3.228, 6.99], [9.372, 8.308, 1.825], [3.404, 7.637, 0.876], [1.51, 9.467, 10.274], [1.06, 0.796, 4.052], [2.149, 5.192, 7.316], [4.806, 5.616, 4.494], [5.775, 3.972, 2.472], [6.045, 1.712, 6.687], [5.49, 6.924, 8.022], [0.612, 6.856, 8.917], [4.825, 3.147, 4.74], [4.212, 7.979, 3.505], [4.803, 10.254, 4.845], [3.926, 2.294, 8.096], [4.613, 2.304, 0.34], [0.445, 4.127, 1.439], [5.741, 7.65, 5.613], [9.919, 5.344, 5.963], [10.336, 6.288, 3.576], [2.39, 4.47, 9.845], [7.313, 10.252, 5.623], [6.368, 9.252, 7.828], [3.357, 7.225, 6.208], [2.977, 7.755, 8.685], [2.526, 9.469, 4.879], [1.808, 1.451, 8.714], [6.964, 0.828, 9.524]], "Ta": [[7.014, 4.434, 1.079], [7.646, 7.609, 1.482], [0.474, 0.597, 10.166], [3.553, 4.314, 3.638], [3.063, 2.774, 9.732], [3.213, 0.802, 4.117], [5.601, 0.657, 0.361]]}}, "structure_relaxed_by_dft": {"cubic_cell_side_angstrom": 10.355, "positions_angstrom": {"Al": [[1.87, 7.732, 10.058], [4.749, 6.158, 6.33], [0.773, 5.108, 10.257], [8.159, 9.152, 4.537], [1.166, 4.553, 6.103], [0.439, 7.375, 2.292], [4.396, 6.192, 1.059], [5.746, 7.077, 3.806], [7.688, 1.674, 5.921], [4.024, 8.544, 5.223], [7.675, 1.477, 2.718], [9.095, 6.476, 8.905], [0.017, 9.977, 2.944], [6.387, 3.807, 4.124], [6.086, 5.227, 8.601], [7.139, 7.66, 7.116], [8.639, 3.338, 8.735], [1.038, 2.56, 2.143], [7.703, 9.532, 9.164], [5.733, 10.323, 6.441], [1.981, 6.911, 7.438], [4.691, 2.846, 6.549], [8.247, 4.839, 6.27], [2.883, 0.793, 7.362], [0.091, 2.023, 4.855], [9.903, 7.024, 5.237], [4.571, 8.572, 8.477], [0.25, 1.572, 7.358], [9.823, 4.712, 2.822], [3.2, 8.723, 2.256], [0.955, 9.311, 5.639]], "O": [[2.076, 4.767, 4.599], [0.816, 7.689, 6.303], [8.323, 7.68, 5.73], [3.221, 1.733, 5.865], [7.445, 2.383, 4.254], [7.114, 3.871, 9.461], [10.2, 3.129, 3.551], [7.696, 5.802, 7.666], [1.865, 2.053, 0.628], [6.954, 8.909, 0.387], [3.364, 5.183, 2.042], [7.3, 5.056, 4.869], [9.78, 2.004, 8.857], [7.203, 8.101, 3.376], [9.418, 1.188, 6.013], [9.301, 10.052, 9.758], [4.062, 9.805, 7.202], [8.278, 5.304, 2.235], [2.651, 2.563, 3.144], [0.827, 2.853, 6.252], [1.204, 0.101, 6.932], [8.38, 8.036, 8.43], [7.883, 2.787, 1.463], [8.695, 0.178, 3.327], [4.554, 9.687, 9.905], [9.683, 4.715, 9.236], [1.024, 6.588, 0.892], [3.541, 0.094, 2.374], [1.43, 8.776, 2.551], [6.273, 0.648, 2.11], [10.029, 8.867, 4.449], [5.31, 5.236, 10.249], [5.175, 4.551, 7.124], [0.102, 0.957, 1.682], [7.909, 6.307, 0.049], [5.919, 6.564, 1.983], [8.22, 3.227, 6.976], [9.363, 8.295, 1.825], [3.398, 7.63, 0.876], [1.506, 9.456, 10.264], [1.055, 0.768, 4.074], [2.147, 5.187, 7.306], [4.794, 5.621, 4.496], [5.763, 3.975, 2.467], [6.046, 1.709, 6.672], [5.486, 6.922, 8.02], [0.607, 6.835, 8.912], [4.833, 3.152, 4.734], [4.212, 7.98, 3.499], [4.802, 10.238, 4.837], [3.937, 2.273, 8.086], [4.616, 2.309, 0.349], [0.439, 4.133, 1.431], [5.733, 7.647, 5.613], [9.911, 5.339, 5.961], [10.321, 6.279, 3.577], [2.399, 4.493, 9.842], [7.312, 10.241, 5.612], [6.365, 9.245, 7.819], [3.352, 7.221, 6.21], [2.969, 7.751, 8.676], [2.526, 9.451, 4.874], [1.811, 1.465, 8.708], [6.945, 0.842, 9.519]], "Ta": [[7.005, 4.419, 1.066], [7.628, 7.6, 1.48], [0.475, 0.605, 10.158], [3.557, 4.31, 3.638], [3.066, 2.79, 9.717], [3.207, 0.793, 4.113], [5.59, 0.643, 0.376]]}}, "run_times": ["melt and quench on the learned potential PET-MAD-S 1.6, 4 runs (96 to 102 atoms): 2,570 to 3,603 s each on 4 vCPUs (Intel Xeon).", "r²SCAN+rVV10 relaxation in VASP, 6 runs (96 to 102 atoms): 305 to 566 s each on 16 vCPUs (AMD EPYC).", "r²SCAN response to a field in VASP, 4 runs (96 to 102 atoms): 437 to 1,234 s each on 16 vCPUs (AMD EPYC, Intel Xeon).", "r²SCAN+rVV10 force constants in VASP, 4 runs (96 to 102 atoms): 396 to 588 s each on 16 vCPUs (AMD EPYC, Intel Xeon).", "r²SCAN+rVV10 elastic constants in VASP, 6 runs (96 to 102 atoms): 636 to 931 s each on 16 vCPUs (AMD EPYC).", "HSE06 levels in VASP, 4 runs (96 to 102 atoms): 67 to 127 s each on 16 vCPUs (AMD EPYC, Intel Xeon).", "r²SCAN optical spectrum in VASP, 4 runs (96 to 102 atoms): 301 to 1,013 s each on 16 vCPUs (AMD EPYC, Intel Xeon).", "melt and quench on the learned potential PET-MAD-S 1.6 (with VASP's single points, to correct its pressure), 2 runs (102 atoms): 5,012 to 6,677 s each on 4 vCPUs (AMD EPYC)."]}